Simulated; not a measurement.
{"formula": "BaMgSi", "space_group": "P4/nmm", "property": "electron–phonon coupling and superconductivity", "method": {"name": "An attempt at harmonic phonons and their coupling to the electrons by linear response in r²SCAN, without spin–orbit coupling, and then at the isotropic Eliashberg equations, with an assumed μ* of 0.13, the conventional value (arXiv:cond-mat/9604124), which we take at the phonons' root mean square energy", "program": "dft"}, "notes": ["The DFT code relaxed the crystal again in r²SCAN, where its volume is the same. Linear response gave its harmonic phonons and their coupling to the electrons, on a mesh that stands for a supercell 12 Å wide. The electrons' smearing of 0.4 eV, with which the phonons were calculated, can hide a weak charge-density wave. For the sums over the Fermi surface, the phonons and their coupling were interpolated onto a much denser mesh."], "caution": "Some of these results are doubtful; see the notes after them.", "values": {"electron_phonon_coupling_lambda": null, "superconducting_temperature_K": null}, "structure": {"origin_choice": 2, "cell": {"a": 4.651, "c": 7.87}, "sites": [["Ba", "2c", 0.25, 0.25, 0.3381], ["Mg", "2a", 0.75, 0.25, 0], ["Si", "2c", 0.25, 0.25, 0.7976]], "relaxed_in": "r²SCAN", "starting_structure": "a measured one from the Crystallography Open Database"}, "ground_state": {"method": "r²SCAN", "program": "dft", "energy_above_hull_meV_per_atom": 0, "magnetic_order": "none"}, "notes_on_the_results": {"notes": ["No value is given. It is a semimetal or a poor metal, with a plasma energy of 1.2 eV in r²SCAN, whose few carriers depend too much on the functional and the mesh.", "The run's numbers follow all the same. They may be far off.", "Coupling: λ = 0.13, with 0.08 states per eV per atom at r²SCAN's Fermi level. The phonons that couple have a logarithmic mean of 16.5 meV and a root mean square of 21.7 meV, so λ⟨ω²⟩ = 60 meV². That product goes inversely as the mass of the atoms that move, so it weighs light atoms most, and compares the strength of scattering only between crystals of like masses. The highest phonon is 37.4 meV.", "Phonons under 22.0 meV give half of λ. By wavevector, the 6% of the zone that couples most strongly gives half. The three lowest of the 18 branches give 13%. By the atoms that move, Ba gives 0.04, Mg gives 0.04 and Si gives 0.05.", "Transition: the isotropic Eliashberg equations give none down to 0.1 K with an assumed repulsion of μ* = 0.13, or even 0.10.", "The coupling makes the electrons 1 + λ = 1.13 times as heavy, and with that their heat capacity over the temperature is γ = 0.67 mJ/(mol K²) per formula unit. The bands alone give a plasma energy of E = 1.2 eV and a Fermi speed of v = 0.43 × 10⁶ m/s, in the mean over directions. With no isotropic transition, no gap, penetration depth or coherence length is given.", "With an eighth of the points on the mesh for the Fermi surface, λ comes out 4% lower. The full mesh's density of states is within 3% of the converged one. The phonons' own mesh wasn't refined. At q = (0, 0, 0.5), q = (0.5, 0, 0.5) and q = (0.5, 0.5, 0.5) in the reciprocal axes of the cell that is given, where a distortion would double the primitive cell, the phonons are merely interpolated, so an instability there could be missed.", "The remaining notes are on the crystal's structure and ground state.", "Learned potentials relaxed some other structures of this formula and put them higher, and DFT didn't calculate them, so one may still be lower."], "on_the_method": {"known_error": "In our tests on 39 superconductors it gave 0.3 to 5.5 times the measured transition temperature, and typically 1.3 times, on 20 its λ was typically 1.5 times the value inferred from experiment, and a few metals that hardly superconduct, or don't, got transitions of up to 12 K. Those runs had passed the checks that this one failed."}}, "run_times": {"this_property": ["r²SCAN single point, 2 runs (6 atoms): 5 s (75 k-points) and 7 s (512 k-points) on 4 vCPUs (AMD EPYC).", "r²SCAN relaxation (6 atoms, 216 k-points, 2 steps): 6 s on 4 vCPUs (AMD EPYC).", "r²SCAN DFPT electron–phonon coupling with its ground state, Boltzmann resistivity and Eliashberg equations (6 atoms, 216 k-points, 8-point q-mesh, 4,096-point fine k- and q-mesh): 38 min on 32 vCPUs (Intel Xeon).", "Together these used 20 vCPU-hours."]}}